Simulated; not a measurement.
{"formula": "Ta3TeBr4Cl3", "space_group": "P3m1", "property": "orbital make-up of the electronic states", "method": {"name": "r²SCAN+rVV10, with Löwdin's projections of the states", "program": "our DFT code", "known_error": "In our tests on 61 crystals, our DFT code and VASP agreed within 0.05 eV on a centre and 1 point on a share nine times in ten, but another choice of orbitals often changes a share by 10 to 60% of itself, and typically moves a centre by 0.1 eV, or by 0.3 for an early metal's d and 0.7 for a metal's p."}, "notes": ["Our DFT code projects the states on free atoms' orbitals, made orthogonal by Löwdin's method, and our own script averages over energy, so counts and shares are approximate.", "A shell's centre is the mean energy of the middle 80% of its filled states, over all its element's atoms, and its marks are the means around their 10% and 90% points. Its count includes its share of the bonds, so a formally empty shell has one too.", "Energies are from the valence-band top, and states are counted down to −17 eV. A shell may have gaps between its marks, so its centre is a mean and needn't be a level. Weight in a distant band can pull a mark far out, and the centre too.", "The shares of the highest filled and the lowest empty state are means over any states that are degenerate with them. Those within 0.3 eV can differ, since a flatter band nearby can outweigh that state.", "The rest of the states lies in shells that aren't named, such as most elements' outer s, or in no orbital, as between the atoms. Most metals' empty p shells aren't projected on, so their neighbours' counts and shares take in part of that weight.", "These states are calculated without spin–orbit coupling, which would split Br 4p, Ta 5d and Te 5p."], "caution": "The crystal's structure or ground state is in some doubt; see the notes after the results.", "values": {"filled_shells": {"Ta 5d": {"electrons_per_atom": 3.7, "centre_eV": -2.63, "lower_mark_eV": -6.9, "upper_mark_eV": -0.1}, "Te 5s": {"electrons_per_atom": 1.8, "centre_eV": -10.84, "lower_mark_eV": -11.1, "upper_mark_eV": -6.1}, "Te 5p": {"electrons_per_atom": 4.1, "centre_eV": -2.4, "lower_mark_eV": -5.0, "upper_mark_eV": -0.9}, "Br 4p": {"electrons_per_atom": 5.3, "centre_eV": -3.71, "lower_mark_eV": -5.5, "upper_mark_eV": -2.0}, "Cl 3p": {"electrons_per_atom": 5.2, "centre_eV": -5.19, "lower_mark_eV": -6.4, "upper_mark_eV": -3.4}}, "shares_within_0.3_eV_of_the_valence_band_top_percent": {"Ta 5d": 80, "Br 4p": 7, "Te 5p": 7, "Cl 3p": 3, "the rest": 3}, "shares_within_0.3_eV_of_the_conduction_band_bottom_percent": {"Ta 5d": 71, "Cl 3p": 16, "Br 4p": 6, "Te 5p": 2, "the rest": 4}, "shares_of_the_highest_filled_state_percent": {"Ta 5d": 78, "Br 4p": 10, "Te 5p": 6, "Cl 3p": 2, "the rest": 4}, "shares_of_the_lowest_empty_state_percent": {"Ta 5d": 72, "Cl 3p": 16, "Br 4p": 5, "Te 5p": 1, "the rest": 5}}, "structure": {"cell": {"a": 7.07, "c": 6.655}, "sites": [["Ta", "3d", 0.135, 0.865, 0], ["Te", "1a", 0, 0, 0.3202], ["Br", "1b", "1/3", "2/3", 0.7782], ["Br", "3d", 0.5014, 0.4986, 0.2089], ["Cl", "3d", 0.8361, 0.1639, 0.7665]], "relaxed_in": "r²SCAN+rVV10", "starting_structure": "a calculated one, made by putting other elements into a structure from the Materials Project or the Crystallography Open Database and relaxing it with the learned potential PET-OMat"}, "ground_state": {"method": "r²SCAN+rVV10", "program": "our DFT code", "energy_above_hull_meV_per_atom": 1, "magnetic_order": "none"}, "notes_on_the_results": {"notes": ["The remaining notes are on the crystal's structure and ground state.", "At its size, the gap in r²SCAN+rVV10 is typically 20 to 40% too narrow, by our tests, and can be under half the real one."]}, "run_times": {"this_property": ["Our DFT code, r²SCAN+rVV10 single point with density of states (11 atoms, 5×5×5 k-mesh, 9×9×9 k-mesh for the density of states): 36 s on 16 vCPUs (Intel Xeon)."]}}